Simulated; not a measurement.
{"formula": "LuH2", "space_group": "Fm-3m", "property": "sound speeds, the Debye temperature, and rough estimates of the thermal conductivity", "method": {"name": "Christoffel's equation for sound, starting from the crystal as relaxed in optB86b-vdW", "program": "VASP 6.6.1", "run_in": "optB86b-vdW", "by_quantity": ["Debye temperature, longitudinal speed of sound, transverse speed of sound: optB86b-vdW, from the elastic constants"], "in_general": "The elastic constants, from strained cells in the ground state's own method, give the speeds and the Debye temperature. Cahill's model gives the conductivity of a glass, and Slack's formula a rough one for the crystal, with no scattering calculated and the anharmonicity guessed from Poisson's ratio. In our test on 51 measured crystals, with r²SCAN's elastic constants, Slack's was typically off by a factor of 2.6, either way. The ground state's own program gives the stresses. Our own scripts fit the elastic constants to them, and apply the published formulas."}, "structure": {"cell": {"a": 4.99}, "sites": [["Lu", "4a", 0, 0, 0], ["H", "8c", 0.25, 0.25, 0.25]], "relaxed_in": "optB86b-vdW", "starting_structure": "a measured one from the Crystallography Open Database"}, "values": {"longitudinal_sound_speed_of_a_polycrystal_in_km/s": 4.32, "shear_sound_speed_of_a_polycrystal_in_km/s": 2.54, "Debye_mean_of_the_sound_speeds_in_km/s": 2.79, "highest_sound_speed_in_any_direction_in_km/s": 4.6, "lowest_sound_speed_in_any_direction_in_km/s": 2.09, "acoustic_impedance_of_a_polycrystal_in_MRayl": 40.8, "Debye_temperature_from_the_elastic_constants_in_K": 381, "least_lattice_thermal_conductivity_at_300_K_by_Cahill's_model_in_W/(m_K)": 1.0, "lattice_thermal_conductivity_at_300_K_by_Slack's_formula_in_W/(m_K)": null}, "notes_on_the_results": {"notes": ["Sound, from the elastic constants by VASP's optB86b-vdW: in a polycrystal 4.32 km/s lengthwise and 2.54 in shear, from a bulk modulus of 95.1 GPa, a shear modulus of 60.8 GPa and a density of 9.46 g/cm³. Its acoustic impedance is 40.8 MRayl.", "The three waves' speeds in km/s are 3.98, 2.89 and 2.89 along a. Over all directions they range from 2.09 to 4.60.", "Debye temperature: 381 K, from a mean speed of 2.79 km/s, which is over the single crystal's directions and weights the slowest waves most.", "Cahill's model gives 1.00 W/(m K) at 300 K for the conductivity that its lattice would have as a glass, which is roughly the least that it could have.", "In optB86b-vdW it is a metal, whose electrons carry and scatter heat, so Slack's estimate is left out."]}, "run_times": {"this_calculation": ["The learned potential PET-OMat, finite-difference Hessian to precondition DFT's relaxation, 2 runs (3 atoms): 7 s each on 4 vCPUs (Intel Xeon).", "VASP, optB86b-vdW relaxation in a fixed cell for the elastic constants, 2 runs (3 atoms, 21×21×21 k-mesh, 2 steps): 2.4 to 2.5 min each on 16 vCPUs (AMD EPYC).", "Together these used 78 vCPU-minutes."]}}